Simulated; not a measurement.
{"formula": "La2FeInO6", "space_group": "P2_1/c", "property": "relaxed structure and formation energy", "method": {"name": "r²SCAN+U (U = 2.5 eV on Fe)", "program": "dft", "known_error": "On oxides and halides with a U in our tests, it missed measured formation enthalpies by 0.03 eV per atom and volumes by 1% on average. Its competing phases and elements may have used any of our builds. Put on one zero, their energies agreed within 0.13 meV per atom in nine of ten, but about one magnetic run in fifty ended in another state."}, "notes": ["The hull is built from a list of measured and predicted phases of these elements, in the same method. Most of those were relaxed by a learned potential and then loosely by DFT, which in a few left the potential's cell as it was.", "The energies of the metals with a U, and of O₂, F₂ and Cl₂, each have a shift that is fitted to measured formation enthalpies.", "A label such as O1 counts that element's sites, in the structure's order.", "Our list of phases has no other structure of this formula, so none was compared.", "Its gap is called direct or indirect in the zone of the magnetic cell, which is twice as large as the crystal's primitive cell and folds its bands.", "In our tests on oxides, the gap in r²SCAN with a U missed measured ones by 0.5 eV on average, and was about as often too wide as too narrow.", "r²SCAN+U can choose the wrong magnetic order, or give one to a crystal that really has none."], "values": {"formation_energy_eV_per_atom": -2.843, "energy_above_hull_meV_per_atom": 24, "band_gap_eV": 2.52, "gap_is_direct": true, "least_direct_gap_eV": 2.52, "density_g_per_cm3": 6.85, "volume_Å3_per_atom": 13.2, "magnetic_order": "antiferromagnetic", "kind_of_order_is_decided_in_this_method": true, "net_moment_μB_per_formula_unit": 0.0, "dimensions_of_bonding": 3, "is_polar": false, "nearest_neighbours_Å": {"Fe–O": 2.03, "In–O": 2.16, "La–O": 2.39}, "neighbours": {"La": "8 O at 2.39 to 2.87 Å [2 more O at 3.34 to 3.41 Å]", "Fe": "6 O (2 at 2.03, 2 at 2.04 and 2 at 2.05 Å) [FeO₆ octahedron]", "In": "6 O at 2.16 Å [InO₆ octahedron]", "O1": "1 Fe at 2.04 Å, 1 In at 2.16 Å and 2 La at 2.39 and 2.52 Å", "O2": "1 Fe at 2.05 Å, 1 In at 2.16 Å (Fe–O–In 148°) and 3 La (1 at 2.42, 1 at 2.68 and 1 at 2.87 Å)", "O3": "1 Fe at 2.03 Å, 1 In at 2.16 Å and 3 La (1 at 2.42, 1 at 2.69 and 1 at 2.87 Å)"}, "shortest_distances_of_other_pairs_Å": {"La–In": 3.31, "La–Fe": 3.31, "La–La": 3.95}, "lowest_mixture_of_other_formulas": [{"formula": "LaFeO3", "space_group": "Pnma", "share_of_atoms": 0.5, "formation_energy_eV_per_atom": -2.848, "structure_is_from": "the Materials Project"}, {"formula": "LaInO3", "space_group": "Pnma", "share_of_atoms": 0.5, "formation_energy_eV_per_atom": -2.887, "structure_is_from": "the Materials Project"}], "energy_above_that_mixture_meV_per_atom": 24}, "structure": {"cell": {"a": 5.649, "b": 5.79, "c": 9.871, "beta": 125.18}, "sites": [["La", "4e", 0.2622, 0.0473, 0.7501], ["Fe", "2a", 0, 0, 0], ["In", "2d", 0.5, 0, 0.5], ["O", "4e", 0.1445, 0.0318, 0.2417], ["O", "4e", 0.2483, 0.7113, 0.0533], ["O", "4e", 0.339, 0.1964, 0.0504]], "relaxed_in": "r²SCAN+U (U = 2.5 eV on Fe)", "before_relaxation": {"source": "a guess, made by putting other elements into a known structure and scaling its cell", "space_group": "P2_1/c", "cell": {"a": 5.716, "b": 5.73, "c": 9.901, "beta": 125.19}, "sites": [["La", "4e", 0.2582, 0.0303, 0.7503], ["Fe", "2a", 0, 0, 0], ["In", "2d", 0.5, 0, 0.5], ["O", "4e", 0.171, 0.0163, 0.2514], ["O", "4e", 0.2633, 0.7162, 0.0433], ["O", "4e", 0.3264, 0.2186, 0.0431]]}}, "notes_on_the_results": {"notes": ["DFT reaches this structure both by itself and after a learned potential has taken the relaxation's first steps. No distortion of lower symmetry was looked for, except any that an order of spins or orbitals brings, so the crystal may be unstable against one.", "Through its 8 O, La shares faces with 1 Fe and 1 In, edges with 4 La, 2 Fe and 2 In, and corners with 6 La, 1 Fe and 1 In. Through its 6 O, Fe shares faces with 2 La, edges with 4 La, and corners with 2 La and 6 In. Through its 6 O, In shares faces with 2 La, edges with 4 La, and corners with 2 La and 6 Fe.", "The formation energy is relative to double hcp La, Fe's fitted energy, tetragonal In and O₂'s fitted energy.", "Occupations of the d shells' natural orbitals, out of 1 for each spin, with U = 2.5 eV on Fe: Fe, majority 1.00 × 3, 0.99 × 2 and minority 0.26, 0.25, 0.10, 0.09, 0.08."]}, "run_times": {"relaxation_and_ground_state": ["The learned potential PET-OMat, first guess at the structure, which DFT may not use (20 atoms): 9 s on 4 vCPUs (AMD EPYC).", "r²SCAN+U single point, 7 runs (20 atoms): from 19 s (36 k-points, spin-polarised, light settings) to 56 s (36 k-points, spin-polarised) on 4 vCPUs (AMD EPYC), summing to 3.4 min.", "r²SCAN+U single point, 10 runs (spin-polarised): from 7 s (20 atoms, 36 k-points, light settings) to 47 s (40 atoms, 96 k-points) on 16 vCPUs (AMD EPYC), summing to 3.0 min.", "r²SCAN+U relaxation, 3 runs (20 atoms, spin-polarised): from 12 s (24 k-points, 5 steps) to 67 s (72 k-points, 12 steps) on 16 vCPUs (AMD EPYC), summing to 92 s.", "r²SCAN+U search for the lowest filling of the orbitals (20 atoms, 12 k-points, spin-polarised, light settings): 41 s on 4 vCPUs (AMD EPYC).", "r²SCAN+U single point with band energies, 2 runs (40 atoms, 96 k-points, spin-polarised): 76 s (bands at 7 k-points) and 2.3 min (bands at 78 k-points) on 16 vCPUs (AMD EPYC).", "Together these used 2.4 vCPU-hours."]}}